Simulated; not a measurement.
{"formula": "Ti3P2S8", "space_group": "P-3m1", "property": "relaxed structure and formation energy", "method": {"name": "r²SCAN+rVV10", "program": "dft", "known_error": "On layered crystals in our tests, it missed measured formation enthalpies by 0.08 eV per atom and volumes by 1.9% on average. Its competing phases and elements may have used any of our builds. Put on one zero, their energies agreed within 0.13 meV per atom in nine of ten, but about one magnetic run in fifty ended in another state."}, "notes": ["A learned potential took the relaxation's first steps, and DFT finished it. No distortion of lower symmetry was looked for, except any that an order of spins or orbitals brings, so the crystal may be unstable against one.", "The hull is built from a list of measured and predicted phases of these elements, in the same method. Most of those were relaxed by a learned potential and then loosely by DFT, which in a few left the potential's cell as it was.", "In our tests the cohesive energies of 22 transition metals missed by 0.4 eV per atom on average, and a compound carries its elements' errors in proportion.", "The states at the Fermi level are averaged over about 0.1 eV.", "A label such as S1 counts that element's sites, in the structure's order.", "Our list of phases has no other structure of this formula, so none was compared.", "Without a U, r²SCAN+rVV10 can turn an insulating sulfide or selenide with moments into a metal, as r²SCAN did GaV₄S₈ in our tests, though most such metals had no gap in HSE06 either.", "r²SCAN+rVV10 can give a metal moments that are too large, or that the real one lacks, and can choose the wrong order."], "structure": {"cell": {"a": 6.932, "c": 7.063}, "sites": [["Ti", "3e", 0.5, 0, 0], ["P", "2d", "1/3", "2/3", 0.3465], ["S", "2d", "1/3", "2/3", 0.8092], ["S", "6i", 0.1725, 0.8275, 0.2159]], "relaxed_in": "r²SCAN+rVV10", "before_relaxation": {"source": "a calculated one from the Open Quantum Materials Database", "space_group": "P-3m1", "cell": {"a": 6.879, "c": 7.231}, "sites": [["Ti", "3e", 0.5, 0, 0], ["P", "2d", "1/3", "2/3", 0.3382], ["S", "2d", "1/3", "2/3", 0.8084], ["S", "6i", 0.1708, 0.8292, 0.2112]]}}, "values": {"formation_energy_eV_per_atom": -0.984, "energy_above_hull_meV_per_atom": 128, "cohesive_energy_eV_per_atom": 4.56, "band_gap_eV": 0.0, "states_at_fermi_level_per_eV_per_atom": 0.3, "unenhanced_sommerfeld_coefficient_mJ_per_K2_per_mol_of_atoms": 0.71, "density_g_per_cm3": 2.61, "volume_Å3_per_atom": 22.61, "magnetic_order": "ferromagnetic", "kind_of_order_is_decided_in_this_method": true, "net_moment_μB_per_formula_unit": 2.0, "dimensions_of_bonding": 2, "is_polar": false, "nearest_neighbours_Å": {"P–S": 2.14, "Ti–S": 2.41}, "neighbours": {"Ti": "6 S (2 at 2.41 and 4 at 2.49 Å) [TiS₆ octahedron, angles 84 to 96°]", "P": "3 S at 2.14 Å", "S1": "3 Ti at 2.41 Å", "S2": "1 P at 2.14 Å and 2 Ti at 2.49 Å"}, "shortest_distances_of_other_pairs_Å": {"Ti–Ti": 3.47}, "lowest_mixture_of_other_formulas": [{"formula": "TiS2", "space_group": "P-3m1", "share_of_atoms": 0.577, "formation_energy_eV_per_atom": -1.515, "structure_is_from": "the Materials Project"}, {"formula": "TiP2S6", "space_group": "Fdd2", "share_of_atoms": 0.346, "formation_energy_eV_per_atom": -0.687, "structure_is_from": "the Materials Project"}, {"formula": "P", "share_of_atoms": 0.077}], "energy_above_that_mixture_meV_per_atom": 128}, "notes_on_the_results": {"notes": ["Through its 6 S, Ti shares edges with 4 Ti and 2 P. Through its 3 S, P shares edges with 3 Ti.", "The strongest bonds, judged by their lengths, form layers, and the shortest contact between those is P–S at 3.27 Å.", "The formation energy is relative to ω-Ti (lower in r²SCAN+rVV10 than its usual form), black P (measured enthalpies usually start from red P or else from white P, which lies higher) and orthorhombic S₈."]}, "run_times": {"relaxation_and_ground_state": ["The learned potential PET-MAD, first guess at the structure, which DFT may not use (13 atoms): 14 s on 4 vCPUs (AMD EPYC).", "r²SCAN+rVV10 single point, 2 runs (13 atoms): 12 s (180 k-points, light settings) and 13 s (48 k-points, spin-polarised) on 4 vCPUs (AMD EPYC).", "r²SCAN+rVV10 single point, 9 runs (spin-polarised, light settings): from 8 s (13 atoms, 6×6×6 k-mesh) to 35 s (26 atoms, 90 k-points) on 16 vCPUs (AMD EPYC), summing to 3.2 min.", "r²SCAN+rVV10 relaxation, 4 runs (spin-polarised): from 9 s (13 atoms, 384 k-points, 2 steps) to 37 s (26 atoms, 192 k-points, 6 steps) on 16 vCPUs (AMD EPYC), summing to 76 s.", "r²SCAN+rVV10 single point with band energies, 2 runs (13 atoms, 384 k-points, spin-polarised): 13 s (bands at 13 k-points) and 26 s (bands at 114 k-points) on 16 vCPUs (AMD EPYC).", "Together these used 84 vCPU-minutes."]}}